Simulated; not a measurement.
{"formula": "AcAgF4", "space_group": "P4/mmm", "property": "orbital make-up of the electronic states", "method": {"name": "r²SCAN, with Löwdin's projections of the states", "program": "our DFT code", "known_error": "In our tests on 61 crystals, our DFT code and VASP agreed within 0.05 eV on a centre and 1 point on a share nine times in ten, but another choice of orbitals often changes a share by 10 to 60% of itself, and typically moves a centre by 0.1 eV, or by 0.3 for an early metal's d and 0.7 for a metal's p."}, "notes": ["Our DFT code projects the states on free atoms' orbitals, made orthogonal by Löwdin's method, and our own script averages over energy, so counts and shares are approximate.", "A shell's centre is the mean energy of the middle 80% of its filled states, over all its element's atoms, and its marks are the means around their 10% and 90% points. Its count includes its share of the bonds, so a formally empty shell has one too.", "What a shell has below the lowest energy that is counted, as in the 2s bands of N, O and F, is left out, so its count can be short.", "Energies are from the valence-band top, and states are counted down to −12 eV. A shell may have gaps between its marks, so its centre is a mean and needn't be a level. Weight in a distant band can pull a mark far out, and the centre too.", "The shares of the highest filled and the lowest empty state are means over any states that are degenerate with them. Those within 0.3 eV can differ, since a flatter band nearby can outweigh that state.", "The d shell of Ac is wide enough to take in part of the neighbours' states, so its weight in the filled states can be too high.", "The f shell of Ac is empty in the free atom, so its count is mixed in from other states, and its weight in the filled states depends much on the projection.", "The values leave out spin–orbit coupling.", "The remaining notes are on the crystal's structure and ground state.", "r²SCAN puts Cu's and Ag's filled d levels too high, so such a compound's gap is typically 1 to 2 eV too narrow, and can close.", "With spin–orbit coupling a gap in r²SCAN is usually too narrow, so it needn't be nearer the real one than the gap without."], "caution": "Some of these results are doubtful; see the notes after them.", "structure": {"cell": {"a": 4.206, "c": 5.75}, "sites": [["Ag", "1a", 0, 0, 0], ["Ac", "1d", 0.5, 0.5, 0.5], ["F", "4i", 0, 0.5, 0.2614]], "relaxed_in": "r²SCAN", "starting_structure": "a calculated one from the Alexandria database"}, "values": {"filled_shells": {"Ag 4d": {"electrons_per_atom": 10.0, "centre_eV": -0.45, "lower_mark_eV": -1.9, "upper_mark_eV": -0.1}, "Ac 6d": {"electrons_per_atom": 0.8, "centre_eV": -4.12, "lower_mark_eV": -4.6, "upper_mark_eV": -3.0}, "Ac 5f": {"electrons_per_atom": 0.4, "centre_eV": -3.54, "lower_mark_eV": -4.3, "upper_mark_eV": -2.6}, "F 2p": {"electrons_per_atom": 5.5, "centre_eV": -3.45, "lower_mark_eV": -4.4, "upper_mark_eV": -2.5}}, "shares_within_0.3_eV_of_the_valence_band_top_percent": {"Ag 4d": 85, "F 2p": 14, "the rest": 1}, "shares_within_0.3_eV_of_the_conduction_band_bottom_percent": {"F 2p": 3, "the rest": 97}, "shares_of_the_highest_filled_state_percent": {"Ag 4d": 83, "F 2p": 17}, "shares_of_the_lowest_empty_state_percent": {"F 2p": 1, "the rest": 98}}, "ground_state": {"method": "r²SCAN", "program": "our DFT code", "energy_above_hull_meV_per_atom": 84, "magnetic_order": "none"}, "notes_on_the_results": {"notes": ["The rest of the states lies in shells that aren't named, such as most elements' outer s, or in no orbital, as between the atoms. At the conduction-band bottom it is so large that the named shells are a poor description. Most metals' empty p shells aren't projected on, so their neighbours' counts and shares take in part of that weight.", "The remaining notes are on the crystal's structure and ground state.", "The crystal's relaxation began in space group C2/m with 6 atoms in the primitive cell, and ended within 0.03 Å of the higher symmetry of space group P4/mmm."]}, "run_times": {"this_property": ["Our DFT code, r²SCAN single point with density of states (6 atoms, 180 k-points, 1,690-point k-mesh for the density of states): 13 s on 16 vCPUs (Intel Xeon)."]}}